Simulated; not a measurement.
{"formula": "HgCdS2", "space_group": "R3m", "property": "refractive index and optical absorption", "method": {"name": "r²SCAN+rVV10 by independent particles, moved to HSE06's gap, without excitons, local fields, phonons or spin–orbit coupling", "program": "dft", "known_error": "In our tests on 54 crystals with direct gaps over 1.2 eV, it missed the refractive index measured below the gap by 3% on average, while Abbe numbers were about a quarter too high, and absorption near the edge was often only half the measured."}, "notes": ["The onsets share the error of HSE06's gap. In our tests on 150 semiconductors to which it gave 1 to 4 eV, HSE06 missed the measured gap by 0.3 eV on average, and was up to about 1 eV too narrow in ionic ones."], "caution": "Some of these results are doubtful; see the notes after them.", "structure": {"cell": {"a": 4.156, "c": 20.303}, "sites": [["Hg", "3a", 0, 0, 0], ["Cd", "3a", 0, 0, 0.4991], ["S", "3a", 0, 0, 0.1258], ["S", "3a", 0, 0, 0.624]], "relaxed_in": "r²SCAN+rVV10", "starting_structure": "a calculated one from the Alexandria database"}, "values": {"refractive_index_at_long_wavelengths": 2.61, "electronic_permittivity": 6.8, "refractive_index_at_589_nm": 2.67, "refractive_index_at_589_nm_by_polarisation": {"across c": 2.67, "along c": 2.65}, "birefringence_at_long_wavelengths": 0.039, "birefringence_at_589_nm": 0.019, "abbe_number": null, "onset_of_direct_absorption_at_1_per_μm_eV": 1.14, "onset_above_band_gap_eV": 0.02, "onset_of_direct_absorption_at_10_per_μm_eV": 2.36, "direct_absorption_at_589_nm_per_μm": 8.5, "efficiency_of_an_ideal_solar_cell_0.5_μm_thick_by_direct_absorption_percent": 32.2}, "ground_state": {"method": "r²SCAN+rVV10", "program": "dft", "energy_above_hull_meV_per_atom": 25, "magnetic_order": "none"}, "notes_on_the_results": {"notes": ["Every transition is moved up by 0.62 eV, which makes the least direct gap 1.12 eV, as in HSE06. That is also its band gap.", "The transition across r²SCAN+rVV10's least direct gap, at Γ, is allowed: its Kane energy 2|p|²/m is 5.23 eV, as a mean over polarisations (7.8 across c and 0.00 along c). That is summed over the 2 transitions within about 0.03 eV of the lowest. Another strong transition lies only 0.05 eV higher, and isn't counted.", "The polarisations' onsets lie close together: their spread, from where one reaches 1 per μm to where all do, is 0.06 eV.", "Up to 8 eV, the mean ε₂, smoothed, has peaks of 5.3 at 4.3 eV and 9.7 at 6.8 eV.", "Light of 589 nm lies above the direct gap, so the index there is the real part of a complex one, which we haven't tested and which can change fast with the wavelength. The mean index doesn't rise from 656 nm to 486, where it is 2.69 and 2.66, so it has no Abbe number.", "Sunlight (AM1.5G) offers 43.9 mA/cm² above the band gap of 1.12 eV, of which a film 500 nm thick on a mirror, with no reflection at its front, absorbs 42.4. With only the radiative loss of a perfect absorber with that gap, a film's efficiency would be 32.2%. That is as uncertain as the absorption near the edge.", "The shift exceeds the gap that it corrects, so the strength of the absorption near the edge is uncertain.", "The remaining notes are on the crystal's structure and ground state.", "In r²SCAN+rVV10, a gap as narrow as this crystal's is often half the real one, or less."]}, "run_times": {"this_property": ["HSE06 single point with band energies (4 atoms, 196 k-points, bands at 1 k-point): 23 s on 16 vCPUs (AMD EPYC).", "r²SCAN+rVV10 single point with independent-particle optics, 2 runs (4 atoms, 338 k-points): 15 s (1 k-point for the optics, 6 empty bands) and 7.2 min (20 empty bands) on 4 vCPUs (AMD EPYC).", "Together these used 36 vCPU-minutes."]}}